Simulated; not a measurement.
{"formula": "YPd2Ga5", "space_group": "Immm", "property": "electric field gradients and quadrupole couplings", "method": {"name": "r²SCAN", "program": "our DFT code", "known_error": "In our tests on 74 crystals, 83 quadrupole couplings of various elements lay typically 10% from the measured ones, and within 25% four times in five, though small ones can be far off."}, "notes": ["The gradients are for atoms at rest. Vzz is the tensor's principal value of largest size. A coupling is the size of eQVzz/h, for the isotope's tabulated quadrupole moment Q (Stone, IAEA, INDC(NDS)-0833, 2021). A site's number counts its element's sites in the structure's order.", "The gradient at Pd is what is left of large parts that cancel. In our repeats of gradients over 0.3 × 10²¹ V/m² that passed our other checks, our DFT code's and VASP's sizes differed by over a quarter at 3 of 36 sites of Pd and 12 of 55 of Pt."], "caution": "Some of these results are doubtful; see the notes after them.", "values": {"sites": {"Y": {"Vzz_1e21_V_per_m2": 7.2, "asymmetry": 0.02}, "Pd": {"Vzz_1e21_V_per_m2": -1.88, "asymmetry": 0.61, "isotope": "105Pd", "quadrupole_coupling_size_MHz": 30.0, "highest_NQR_line_MHz": 8.47}, "Ga1": {"Vzz_1e21_V_per_m2": -7.73, "asymmetry": 0.08, "Vzz_axis": "along c (towards a neighbouring Pd)", "isotope": "69Ga", "quadrupole_coupling_size_MHz": 32.0, "highest_NQR_line_MHz": 16.0}, "Ga2": {"Vzz_1e21_V_per_m2": -4.8, "asymmetry": 0.28, "Vzz_axis": "along b (towards a neighbouring Ga)", "isotope": "69Ga", "quadrupole_coupling_size_MHz": 19.8, "highest_NQR_line_MHz": 10.1}}}, "structure": {"cell": {"a": 3.966, "b": 7.23, "c": 9.831}, "sites": [["Y", "2a", 0, 0, 0], ["Pd", "4j", 0.5, 0, 0.2497], ["Ga", "2d", 0.5, 0, 0.5], ["Ga", "8l", 0, 0.1914, 0.3591]], "relaxed_in": "r²SCAN", "starting_structure": "a calculated one from the Alexandria database"}, "ground_state": {"method": "r²SCAN", "program": "our DFT code", "energy_above_hull_meV_per_atom": 67, "magnetic_order": "none"}, "notes_on_the_results": {"notes": ["By Löwdin's projections, Ga1's p orbital along the axis of Vzz holds 0.82 electrons, and the two across it 0.69 each on average; Ga2's p orbital along the axis of Vzz holds 0.80 electrons, and the two across it 0.69 each on average. These counts move charge from anions to cations, so they compare only between sites with like neighbours, and to about 0.03 electron. In our tests an imbalance of under 0.2 electron followed the gradient poorly.", "At Y and Pd, a coarser mesh of k-points may change the gradient by up to a quarter, or by 0.04 × 10²¹ V/m² where it is small."]}, "run_times": {"this_property": ["Our DFT code, r²SCAN single point with electric field gradients, 2 runs (8 atoms): 16 s (1,536 k-points) and 42 s (3,600 k-points) on 16 vCPUs (Intel Xeon).", "Our DFT code, r²SCAN single point (8 atoms, 640 k-points): 41 s on 4 vCPUs (Intel Xeon).", "Together these used 18 vCPU-minutes."]}}